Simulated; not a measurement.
{"formula": "Ti5Ga2C3", "space_group": "R-3m", "property": "optical response and colour of a metal", "method": {"name": "r²SCAN", "program": "dft", "known_error": "In our tests on 21 metals, its reflectance near 633 nm missed the measured one by 4 percentage points in the median, but by 19 to 28 in copper, TiN and AuAl₂, and in an earlier test by 38 in VN."}, "notes": ["The spectrum is that of independent particles, without local fields or spin–orbit coupling. The free electrons' damping isn't calculated, but taken as 0.1 eV. The transitions between bands are smeared by 0.1 eV, and their lifetimes, which would smooth peaks and dips, are left out.", "A reflectance is a flat surface's at normal incidence, and the colour is that of its mirror reflection in daylight. They and ε are means over polarisations. The film is free-standing and has that mean ε, and the sunlight is AM1.5G. The sphere is far smaller than the wavelength, and a value for a range is a mean over photon energy.", "The lowest plasmon is taken as the first energy at which ε₁ rises through zero with an ε₂ under 2, or under 5 if that zero is sharp. The strongest peak of energy loss can lie far higher. Over 8 eV ε₁ often grazes zero, so the plasmon can be many eV wide, and another zero could have counted. Its energy hasn't been tested against measurement."], "structure": {"cell": {"a": 3.074, "c": 47.414}, "sites": [["Ti", "3a", 0, 0, 0], ["Ti", "6c", 0, 0, 0.1908], ["Ti", "6c", 0, 0, 0.2835], ["Ga", "6c", 0, 0, 0.0964], ["C", "3b", 0, 0, 0.5], ["C", "6c", 0, 0, 0.3606]], "relaxed_in": "r²SCAN", "starting_structure": "a calculated one, made by putting other elements into a structure from the Materials Project or the Crystallography Open Database and relaxing it with the learned potential PET-OMat"}, "values": {"unscreened_plasma_energy_of_free_electrons_eV": 3.58, "least_unscreened_plasma_energy_over_polarisations_eV": 1.47, "polarisation_of_plasmon_and_onset": "across c", "lowest_plasmon_eV": 16.78, "interband_onset_eV": null, "reflectance_percent": {"450 nm": 48, "550 nm": 49, "633 nm": 53, "650 nm": 53}, "permittivity_at_633_nm": {"ε1": 4.6, "ε2": 22}, "interband_ε2": {"0.5 eV": 38, "0.75 eV": 26, "1 eV": 20, "1.25 eV": 20, "1.5 eV": 19, "2 eV": 21, "3 eV": 15, "5 eV": 12}, "colour_CIELAB": {"L*": 76, "a*": 3, "b*": 2, "C*": 3}, "sunlight_absorbed_by_an_opaque_piece_percent": 48, "daylight_through_a_10_nm_film_percent": 24, "width_of_hyperbolic_range_eV": 0.0, "absorption_of_a_small_sphere_in_water_um2_per_um3": {"400 to 700 nm": 13, "700 to 1350 nm": 5.4}, "mean_interband_ε2_from_800_to_2500_nm": 24}, "ground_state": {"method": "r²SCAN", "program": "dft", "energy_above_hull_meV_per_atom": 0, "magnetic_order": "none"}, "notes_on_the_results": {"notes": ["The free electrons' plasma energy is 3.58 eV (4.3 across c and 1.5 along c). The plasmon is given for light polarised across c, where the crystal conducts best. That polarisation's ε₁ first rises through zero at 1.02 eV, but with an ε₂ of 22 that is too damped to count as a plasmon. The lowest zero that is sharp, or has little loss, is the plasmon at 16.78 eV.", "Up to 8 eV, the mean ε₂ of the transitions between bands has a local peak of 14 at 4.3 eV. For light polarised across c, the ε₂ of the transitions between bands is already over 1 at 0.3 eV, the lowest energy that is looked at, so no onset is given. A clear window, in which it stays under 1 just above the plasmon, is looked for only where the plasmon lies under 5 eV.", "At 633 nm, depending on the polarisation, it reflects 51% across c and 56% along c, a contrast of 5 points.", "The absorption of a small sphere of it in water has no strong, clear peak between 0.5 and 5 eV, but rises to 43 μm² per μm³ by 5 eV. The sphere's plasmon needs ε₁ near −3.5 and a small ε₂.", "From 4.32 eV to 5.29 eV, ε₁ is negative for one polarisation and positive for another, and that is the widest of several such stretches. But to count as hyperbolic it has to be larger in size than ε₂ in both, and no such range is 0.05 eV wide. Within that stretch it comes nearest at 5.02 eV, where ε is −2.9 + 11i across c and 3.7 + 14i along c."]}, "run_times": {"this_property": ["r²SCAN single point with independent-particle optics (10 atoms, 484 k-points, 67 empty bands): 15 min on 4 vCPUs (AMD EPYC)."]}}